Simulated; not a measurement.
{"material": "amorphous SiO₂/largely crystalline HfO₂ with an oxide layer of 50% La and 50% Nb", "family": "dipole layers between amorphous silica and largely crystalline hafnia", "design": {"dopant": "La", "codopant": "Nb", "share": 50}, "added_cations_1e14_per_cm2": {"La": 3.63, "Nb": 3.63}, "method": "Learned potentials made this structure. NEP89 quenched the two films, and PET-MAD relaxed them, and then, with every mass set to 25 u, melted the middle of the stack at 5000 K, held it at 3200 K for 4.5 ps, cooled it to 1400 K in 9 ps and then to 100 K, and relaxed it. r²SCAN at 500 eV (PAW, Γ point, dipole correction) then relaxed it for up to 12 steps, towards 0.12 eV/Å. Atoms tagged 0 stayed where the potentials put them, and those tagged 2 moved as one body. The undoped stacks' and crystalline oxides' values were calculated beforehand in the DFT code, with the same PAW files. A threshold shift is the vacuum step of a blank, which is the same stack with a layer of HfO₂, less this stack's.", "check_against_measurements": "This method missed its check: for six elements, differences between mean shifts were 0.32 V off, where 0.25 was allowed and predicting no change gives 0.44. That supports a large change's direction, and not its size. The other quantities are unchecked. No measured shift was compared for Nb.", "limits": "There is no silicon channel, gate metal or fixed charge, and the layer was put at the interface by hand. The potentials have no explicit long-range electrostatics. PET-MAD's energies favour large dipoles more than r²SCAN's do, so it probably exaggerates differences between layers. The slab's free faces can set its gap. The melt's height is fixed by an assumed volume for each oxide, which the added thickness mostly repeats.", "note": "This is one small glass. Its step scatters from glass to glass by 0.6 to 1.2 V, depending on the layer, so only the mean of many is a prediction. A state's shares are as the DFT code divides it among the atoms, and another division would give other shares.", "zero_of_the_shifts": "The blank only adds HfO₂ to HfO₂, which should shift nothing, yet its vacuum step lies 0.26 ± 0.05 V from that of the stack with no layer, for an unknown cause. So the zero of these shifts is unsure by about that much, and those from the blank were mostly more negative than the measured ones.", "threshold_shift_of_all_cells_V": {"mean": -0.347, "standard_error": 0.067, "cells": 127, "mean_from_the_stack_with_no_layer": -0.077}, "r2SCAN": {"vacuum_step_hafnia_less_silica_eV": -2.691, "slab_gap_eV": 2.149, "highest_filled_state_shares": {"Si": 0.04, "O": 0.94, "Hf": 0.0, "Nb": 0.0, "La": 0.02}, "lowest_empty_state_shares": {"Si": 0.0, "O": 0.32, "Hf": 0.05, "Nb": 0.63, "La": 0.0}, "threshold_shift_V": 1.443, "largest_force_left_eV_per_angstrom": 0.092, "dopants": {"La": {"effective_coordination_number": 5.24, "oxygen_bond_angstrom": 2.41, "share_of_its_oxygens_on_Si": 0.52, "share_of_its_oxygens_on_Hf": 0.3}, "Nb": {"effective_coordination_number": 4.95, "oxygen_bond_angstrom": 1.944, "share_of_its_oxygens_on_Si": 0.2, "share_of_its_oxygens_on_Hf": 0.55}}, "Si_O_Si_bridges": 44, "oxygens_on_one_Si": 9, "O_O_bonds": 0}, "structure_from_the_learned_potentials": {"cell_angstrom": [10.5, 10.5, 30.0], "elements": "Si O O O O O O Si O Si O O Si O Si Si O O O O O O O Si O Si Si Si O Si O O Si O Si O O O Si Si O O O O O O Si Si O O O O O O Si Si O O O O O Si Si O O O O Si O Si O Si Hf O O Hf O O Hf Hf Hf O O Hf O O Hf O O O O O O Hf Hf O O Hf O O O O O O O O Hf O O Hf O O Hf Hf O O Hf O O O O O O Hf O Hf O O O Hf O O O Hf Hf Hf Hf O O O O O Hf Hf Nb O O La O O O O O O Nb O Nb La O O O Nb La O O O O La", "tags": "111010101010111010011001010101100011111010010110000111001101001101000001211112221112221121212212111211121112221221221211222121111212212121212222111111111111111111111111", "positions_angstrom": [[8.425, 3.743, 11.867], [4.523, 6.889, 10.524], [0.37, 5.953, 15.736], [4.388, 4.452, 6.256], [0.599, 4.734, 10.91], [7.135, 4.186, 6.188], [3.414, 10.173, 10.724], [8.097, 5.47, 6.564], [8.204, 0.347, 17.2], [2.338, 1.19, 6.0], [5.917, 1.14, 9.982], [5.652, 2.505, 7.633], [5.789, 7.539, 9.81], [7.143, 6.655, 9.925], [0.137, 5.7, 12.099], [0.326, 8.301, 8.625], [0.685, 9.617, 11.474], [5.387, 7.601, 8.233], [7.51, 8.94, 7.166], [6.337, 9.655, 13.307], [1.973, 2.423, 15.168], [2.685, 3.723, 7.968], [7.8, 0.941, 7.757], [0.57, 3.058, 11.036], [9.202, 10.196, 5.611], [6.496, 9.264, 14.894], [0.176, 9.542, 5.942], [3.681, 6.72, 11.889], [9.549, 5.746, 5.863], [4.363, 1.079, 10.673], [10.066, 7.178, 11.736], [5.148, 8.707, 5.971], [6.307, 1.23, 8.405], [0.181, 9.492, 7.557], [2.167, 9.15, 10.855], [7.413, 3.199, 13.002], [9.589, 8.495, 9.629], [3.204, 5.236, 12.027], [7.341, 5.194, 9.289], [5.132, 10.328, 6.228], [9.223, 4.984, 12.634], [1.743, 5.409, 6.028], [5.978, 4.854, 8.469], [1.525, 2.554, 12.171], [0.517, 6.892, 7.835], [3.512, 1.998, 9.647], [5.87, 6.601, 13.984], [0.481, 6.482, 6.261], [0.49, 7.967, 5.475], [2.345, 2.781, 5.542], [3.814, 0.568, 5.682], [6.21, 8.839, 10.715], [1.737, 8.521, 9.419], [9.511, 2.669, 11.377], [2.765, 4.144, 6.398], [6.256, 7.944, 6.903], [7.638, 4.202, 10.518], [5.133, 5.109, 14.125], [8.501, 5.274, 8.139], [4.49, 1.689, 12.116], [6.557, 0.323, 5.565], [7.849, 10.387, 6.496], [6.973, 8.738, 12.145], [2.526, 7.917, 11.874], [1.267, 0.123, 5.37], [0.909, 2.505, 9.554], [5.297, 0.058, 7.853], [2.272, 2.344, 8.713], [1.971, 1.234, 7.583], [5.749, 4.013, 7.079], [7.004, 6.656, 6.284], [9.856, 8.691, 11.214], [10.026, 2.16, 24.194], [4.659, 0.408, 20.681], [9.606, 2.21, 18.968], [0.497, 5.663, 20.57], [5.171, 2.716, 14.983], [3.628, 3.909, 24.621], [2.185, 7.408, 23.099], [4.776, 5.657, 24.187], [1.171, 5.456, 17.369], [8.532, 9.202, 11.97], [4.399, 9.154, 18.882], [10.024, 5.659, 24.203], [6.026, 5.658, 22.602], [6.068, 0.407, 24.569], [0.497, 2.104, 20.514], [9.865, 3.943, 20.81], [8.876, 7.411, 24.63], [4.431, 7.259, 13.265], [8.879, 0.416, 24.629], [1.917, 0.367, 20.966], [8.877, 3.908, 24.625], [4.775, 9.155, 24.193], [0.528, 9.181, 20.477], [0.775, 9.153, 22.618], [7.436, 3.297, 16.204], [8.483, 3.885, 19.305], [4.351, 2.285, 18.958], [0.819, 3.911, 24.568], [4.63, 7.307, 20.541], [5.681, 10.232, 15.815], [7.179, 9.148, 19.068], [3.303, 9.156, 22.805], [7.136, 7.381, 20.927], [8.898, 7.686, 17.082], [3.116, 7.541, 19.12], [8.555, 2.161, 22.806], [0.819, 0.41, 24.568], [7.441, 7.41, 23.096], [3.238, 0.701, 17.154], [3.628, 7.408, 24.62], [10.026, 9.159, 24.205], [5.865, 5.665, 20.462], [8.554, 9.162, 22.818], [3.3, 5.658, 22.804], [8.421, 0.48, 19.243], [0.782, 2.158, 22.612], [7.184, 3.915, 20.925], [7.155, 0.462, 20.933], [0.774, 5.662, 22.616], [3.306, 2.157, 22.811], [6.069, 3.914, 24.568], [5.775, 2.148, 20.562], [3.628, 0.406, 24.624], [5.762, 9.095, 20.486], [7.085, 2.23, 19.0], [1.777, 1.903, 18.972], [4.459, 5.329, 18.843], [7.442, 0.411, 23.101], [1.88, 7.493, 20.928], [8.553, 5.661, 22.815], [6.068, 7.404, 24.564], [8.374, 7.51, 19.013], [7.439, 3.911, 23.096], [3.186, 0.332, 19.262], [4.774, 2.158, 24.2], [9.87, 7.367, 20.4], [6.028, 2.164, 22.617], [7.362, 5.676, 18.988], [0.818, 7.41, 24.577], [6.029, 9.154, 22.611], [2.19, 3.907, 23.095], [2.191, 0.407, 23.097], [3.309, 3.927, 19.365], [8.148, 9.233, 15.128], [5.944, 7.748, 15.175], [3.357, 3.284, 13.242], [1.966, 3.792, 20.88], [2.276, 3.784, 17.476], [10.03, 5.278, 18.637], [0.352, 0.536, 16.69], [9.727, 9.367, 18.728], [2.488, 7.004, 17.177], [6.636, 3.822, 14.639], [0.238, 8.746, 15.309], [1.76, 1.76, 16.793], [2.114, 7.506, 14.752], [1.896, 9.194, 19.0], [4.629, 3.91, 20.847], [7.276, 5.69, 14.734], [9.487, 9.53, 16.592], [9.141, 6.917, 14.541], [1.003, 6.062, 13.394], [2.046, 5.656, 19.297], [9.876, 0.388, 20.749], [6.961, 7.206, 12.795], [5.839, 1.58, 16.874]]}, "structure_after_r2SCAN": {"cell_angstrom": [10.5, 10.5, 30.0], "elements": "Si O O O O O O Si O Si O O Si O Si Si O O O O O O O Si O Si Si Si O Si O O Si O Si O O O Si Si O O O O O O Si Si O O O O O O Si Si O O O O O Si Si O O O O Si O Si O Si Hf O O Hf O O Hf Hf Hf O O Hf O O Hf O O O O O O Hf Hf O O Hf O O O O O O O O Hf O O Hf O O Hf Hf O O Hf O O O O O O Hf O Hf O O O Hf O O O Hf Hf Hf Hf O O O O O Hf Hf Nb O O La O O O O O O Nb O Nb La O O O Nb La O O O O La", "tags": "111010101010111010011001010101100011111010010110000111001101001101000001211112221112221121212212111211121112221221221211222121111212212121212222111111111111111111111111", "positions_angstrom": [[8.423, 3.744, 11.864], [4.546, 6.815, 10.537], [0.5, 5.741, 15.814], [4.388, 4.452, 6.256], [0.633, 4.746, 10.922], [7.135, 4.186, 6.188], [3.43, 10.139, 10.721], [8.097, 5.47, 6.564], [8.297, 0.202, 17.322], [2.338, 1.19, 6.0], [5.919, 1.127, 9.984], [5.652, 2.505, 7.633], [5.788, 7.52, 9.813], [7.15, 6.649, 9.928], [0.132, 5.712, 12.087], [0.326, 8.301, 8.625], [0.704, 9.604, 11.487], [5.387, 7.601, 8.233], [7.51, 8.94, 7.166], [6.412, 9.62, 13.377], [2.092, 2.26, 15.28], [2.685, 3.723, 7.968], [7.8, 0.941, 7.757], [0.591, 3.071, 11.046], [9.202, 10.196, 5.611], [6.593, 9.203, 14.95], [0.176, 9.542, 5.942], [3.717, 6.702, 11.911], [9.549, 5.746, 5.863], [4.369, 1.048, 10.661], [10.085, 7.189, 11.732], [5.148, 8.707, 5.971], [6.307, 1.23, 8.405], [0.181, 9.492, 7.557], [2.178, 9.125, 10.864], [7.424, 3.209, 13.022], [9.589, 8.5, 9.63], [3.19, 5.247, 12.166], [7.343, 5.188, 9.284], [5.132, 10.328, 6.228], [9.219, 4.997, 12.616], [1.743, 5.409, 6.028], [5.978, 4.854, 8.469], [1.547, 2.574, 12.189], [0.517, 6.892, 7.835], [3.499, 1.981, 9.664], [5.922, 6.578, 14.027], [0.481, 6.482, 6.261], [0.49, 7.967, 5.475], [2.345, 2.781, 5.542], [3.814, 0.568, 5.682], [6.185, 8.799, 10.774], [1.735, 8.496, 9.435], [9.536, 2.686, 11.404], [2.765, 4.144, 6.398], [6.256, 7.944, 6.903], [7.638, 4.194, 10.519], [5.164, 5.096, 14.223], [8.501, 5.274, 8.139], [4.497, 1.632, 12.122], [6.557, 0.323, 5.565], [7.849, 10.387, 6.496], [7.002, 8.709, 12.176], [2.566, 7.9, 11.891], [1.267, 0.123, 5.37], [0.916, 2.513, 9.567], [5.297, 0.058, 7.853], [2.272, 2.344, 8.713], [1.971, 1.234, 7.583], [5.749, 4.013, 7.079], [7.004, 6.656, 6.284], [9.867, 8.698, 11.208], [10.093, 1.989, 24.317], [4.741, 0.256, 20.778], [9.675, 2.062, 19.103], [0.558, 5.52, 20.685], [5.218, 2.702, 15.062], [3.695, 3.738, 24.744], [2.253, 7.237, 23.222], [4.844, 5.486, 24.31], [1.243, 5.305, 17.475], [8.546, 9.204, 11.972], [4.49, 8.973, 19.014], [10.091, 5.488, 24.326], [6.093, 5.487, 22.725], [6.135, 0.236, 24.691], [0.571, 1.936, 20.625], [9.948, 3.796, 20.933], [8.944, 7.24, 24.752], [4.5, 7.238, 13.276], [8.947, 0.245, 24.752], [2.0, 0.193, 21.092], [8.944, 3.737, 24.747], [4.842, 8.984, 24.316], [0.614, 9.023, 20.581], [0.843, 8.982, 22.74], [7.499, 3.266, 16.248], [8.559, 3.736, 19.431], [4.415, 2.156, 19.089], [0.886, 3.74, 24.69], [4.713, 7.146, 20.687], [5.842, 10.203, 15.897], [7.277, 8.966, 19.192], [3.371, 8.985, 22.928], [7.213, 7.214, 21.068], [8.989, 7.545, 17.183], [3.219, 7.356, 19.236], [8.622, 1.99, 22.928], [0.887, 0.238, 24.69], [7.508, 7.239, 23.219], [3.348, 0.568, 17.286], [3.695, 7.236, 24.743], [10.094, 8.988, 24.328], [5.948, 5.516, 20.583], [8.621, 8.991, 22.941], [3.367, 5.487, 22.927], [8.508, 0.314, 19.346], [0.85, 1.987, 22.735], [7.267, 3.752, 21.054], [7.231, 0.296, 21.051], [0.841, 5.491, 22.739], [3.374, 1.986, 22.934], [6.136, 3.743, 24.691], [5.849, 1.991, 20.67], [3.696, 0.235, 24.747], [5.854, 8.934, 20.596], [7.153, 2.08, 19.114], [1.83, 1.7, 19.09], [4.525, 5.205, 18.978], [7.509, 0.24, 23.224], [1.957, 7.322, 21.057], [8.62, 5.49, 22.938], [6.135, 7.233, 24.686], [8.476, 7.339, 19.094], [7.506, 3.74, 23.219], [3.266, 0.156, 19.362], [4.842, 1.987, 24.323], [9.947, 7.221, 20.521], [6.096, 1.993, 22.74], [7.429, 5.521, 19.114], [0.885, 7.239, 24.7], [6.096, 8.983, 22.734], [2.257, 3.736, 23.218], [2.258, 0.236, 23.22], [3.388, 3.791, 19.502], [8.246, 9.11, 15.206], [5.958, 7.719, 15.229], [3.402, 3.201, 13.266], [2.057, 3.612, 21.002], [2.351, 3.624, 17.621], [10.089, 5.156, 18.759], [0.436, 0.393, 16.804], [9.83, 9.213, 18.846], [2.575, 6.821, 17.304], [6.684, 3.806, 14.688], [0.343, 8.578, 15.433], [1.857, 1.613, 16.898], [2.246, 7.313, 14.808], [1.988, 9.008, 19.113], [4.709, 3.764, 20.987], [7.322, 5.66, 14.783], [9.583, 9.395, 16.68], [9.24, 6.813, 14.588], [0.931, 6.075, 13.435], [2.112, 5.49, 19.432], [9.955, 0.224, 20.869], [7.018, 7.183, 12.847], [5.929, 1.566, 16.927]]}, "run_times": ["melt and quench of 2 cells with the learned potential PET-MAD, 64 runs (168 atoms): 2,417 to 5,120 s each on 4 vCPUs (AMD EPYC, Intel Xeon).", "r²SCAN relaxation, 127 runs (168 atoms): 125 to 1,059 s each on 16 vCPUs (AMD EPYC, Intel Xeon).", "HSE06 single point, 4 runs (168 atoms): 414 to 1,059 s each on 16 vCPUs (AMD EPYC, Intel Xeon)."]}